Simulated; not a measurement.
{"formula": "AlSnSbO6", "space_group": "P-31c", "property": "point defect", "of": {"defect": "N on O's site"}, "method": {"name": "DD-RSH-CAM supercell at one k-point, with the atoms held where r²SCAN left them after a search in PBEsol, and corrected for its size", "program": "VASP 6.6.1, with our DFT code for the band gap and the permittivities, and pydefect 0.10.1 for the correction", "known_error": "Four deep acceptors' levels were 0.4 to 1.2 eV deeper than measured."}, "notes": ["Charges from +3 to −1 were calculated, in a supercell of 72 atoms whose images lie 10.0 Å apart. There, at one mean-value k-point, away from Γ, VASP relaxed 15 defect structures with PBEsol, and then, with r²SCAN, the best at each charge that the defect held. A relaxation stops, often at its first step in the second functional, once it is predicted to gain under 4 meV more in the first or 8 meV in the second, and that gain is counted. One that runs out of steps may have up to 50 meV left. The size correction (after Kumagai and Oba) uses a static permittivity of 10.7 to 12.3 by axis.", "The remaining notes are on the crystal's structure and ground state.", "The gap in r²SCAN is typically 20 to 30% too narrow, by our tests."], "caution": "Some of these results are doubtful; see the notes after them.", "structure": {"cell": {"a": 4.997, "c": 8.867}, "sites": [["Al", "2c", "1/3", "2/3", 0.25], ["Sn", "2b", 0, 0, 0], ["Sb", "2d", "2/3", "1/3", 0.25], ["O", "12i", 0.0113, 0.3521, 0.1323]], "relaxed_in": "r²SCAN", "starting_structure": "a calculated one from the Alexandria database"}, "values": {"host_band_gap_eV": 4.97, "stable_charges": null, "transition_levels": [{"charges": "+3/+2", "above_valence_band_eV": 1.12, "below_conduction_band_eV": 3.86}, {"charges": "+2/0", "above_valence_band_eV": null, "below_conduction_band_eV": null}, {"charges": "0/-1", "above_valence_band_eV": 4.12, "below_conduction_band_eV": 0.85}]}, "ground_state": {"method": "r²SCAN", "program": "our DFT code", "energy_above_hull_meV_per_atom": 42, "magnetic_order": "none"}, "notes_on_the_results": {"notes": ["VASP then ran DD-RSH-CAM on five of the defect's structures and on the perfect cell, with the atoms held. Those are the states that were stable in r²SCAN or might become so, and the hybrid hasn't tested any other charge. The valence-band top is the perfect cell's highest level, moved by r²SCAN's step from its k-point to the true top, and the gap of 5.0 eV is DD-RSH-CAM's by our DFT code. These values leave out spin–orbit coupling, which hardly changes the ground state's gap. DD-RSH-CAM's share of exact exchange falls from 100% at short range to 26% at long range, which is the inverse of the crystal's electronic permittivity, and is half way between at 0.3 Å.", "At a charge of +1 it was run only without spin, between two states that have spin. So a lower state there may have been missed, and the level that skips it isn't settled.", "As the Fermi level rises through the gap, the defect's charge seems to go from +3 to +2, then 0, then −1. (+3/+2) lies 1.12 eV above the valence-band top and 3.86 eV below the conduction-band bottom. (+2/0) isn't settled, and came out 2.25 eV above the valence-band top and 2.73 eV below the conduction-band bottom. It takes more than one electron at once (negative U), and there the charge +1 lies 0.20 eV higher. (0/−1) lies 4.12 eV above the valence-band top and 0.85 eV below the conduction-band bottom.", "Counting from the valence-band top, the study from r²SCAN's energies, in HSE06's gap of 3.6 eV, has (+3/+2) at 0.33 eV; (+2/0) at 1.21 eV; (0/−1) at 3.03 eV. That puts (+3/+2) 3.24 eV, (+2/0) 2.35 eV and (0/−1) 0.53 eV below HSE06's conduction-band bottom.", "At a charge of −1, it has 1 Al at 1.88 Å, 1 Sb at 1.94 Å and 1 Sn at 2.02 Å, where O had 1 Al at 1.90 Å, 1 Sb at 1.98 Å and 1 Sn at 2.09 Å. At a charge of 0, with one unpaired electron and 78% of the atoms' spin on one N, it has 1 Al at 1.93 Å, 1 Sb at 2.02 Å and 1 Sn at 2.10 Å, where O had 1 Al at 1.90 Å, 1 Sb at 1.98 Å and 1 Sn at 2.09 Å. At a charge of +2, with one unpaired electron and 65% of the atoms' spin on one N, it has 1 O at 1.36 Å and 1 Sn at 2.24 Å, where O had 1 Al at 1.90 Å, 1 Sb at 1.98 Å and 1 Sn at 2.09 Å (of which 1 Al is now 2.44 Å away and 1 Sb is now 2.26 Å away), and lies 0.7 Å off the site, and one O atom has moved 0.8 Å towards the defect's site. At a charge of +3, it has 1 O at 1.26 Å and 1 Sn at 2.26 Å, where O had 1 Al at 1.90 Å, 1 Sb at 1.98 Å and 1 Sn at 2.09 Å (of which 1 Al is now 2.63 Å away and 1 Sb is now 2.33 Å away), and lies 0.7 Å off the site, and one O atom has moved 0.9 Å towards the defect's site.", "At a charge of +3, DD-RSH-CAM leaves a force of 3.8 eV/Å, net of any in the perfect cell, on an atom, so that state might gain up to some tenths of an eV by relaxing.", "No charge more positive than +3 was calculated, though it may reach one, so a level may be missing. Only the nearest neighbours are listed, so longer bonds may be left out.", "In the study in r²SCAN, the last hole at a charge of +3 is bound hardly more deeply, if at all, than one that traps itself in the perfect crystal, which gains 0.66 eV with its self-interaction avoided. So it may belong or pass to the host, and that charge may not be stable. In our tests on nine oxides of Zn, Cd or main-group metals, DD-RSH-CAM's gap was always wider than the measured one, by 0.7 eV on average. So this gap may be too wide, and levels may lie nearer one edge or both than is given."]}, "run_times": {"this_property": ["Our DFT code, r²SCAN DFPT permittivity and Born charges with their ground state (18 atoms, 75 k-points, further k-points of its own for the field's response): 17 s on 16 vCPUs (AMD EPYC).", "Our DFT code, RPA@r²SCAN dielectric matrix at one q-point with its ground state (18 atoms, 4 k-points, 800 empty bands, 150 eV screening cutoff): 14 s on 16 vCPUs (Intel Xeon).", "Our DFT code, DD-RSH-CAM single point (18 atoms, 75 k-points): 48 s on 16 vCPUs (Intel Xeon).", "Our DFT code, DD-RSH-CAM's screened stand-in single point with band energies (18 atoms, 75 k-points, bands at 1 k-point): 55 s on 16 vCPUs (Intel Xeon).", "Our DFT code, r²SCAN single point (18 atoms, 75 k-points): 11 s on 4 vCPUs (Intel Xeon).", "Our DFT code, HSE06 single point with band energies (18 atoms, 75 k-points, bands at 1 k-point): 76 s on 16 vCPUs (Intel Xeon).", "Our DFT code, r²SCAN single point with band energies (18 atoms, 144 k-points, bands at 4 k-points): 13 s on 4 vCPUs (Intel Xeon).", "Our DFT code, r²SCAN DFPT Γ-point phonons, permittivity and Born charges with their ground state (18 atoms, 75 k-points, further k-points of its own for the field's response): 55 s on 16 vCPUs (Intel Xeon).", "pydefect, finite-size charge corrections, 20 runs: 1 to 2 s each on 4 vCPUs, summing to 38 s.", "Its runs, timed or not, include those on the perfect crystal, and the semilocal search for the defect's structures."]}}